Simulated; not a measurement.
{"formula": "HgIn2Se4", "space_group": "I-4", "property": "the gap in a hybrid whose share of exact exchange follows the crystal's screening", "method": {"name": "a dielectric-dependent hybrid, starting from the crystal as relaxed in r²SCAN+rVV10", "program": "dft", "run_in": "DD-r²SCANH with spin–orbit coupling", "in_general": "DD-r²SCANH is r²SCAN with a share 1/ε∞ of exact exchange at every range. Elements beyond Ni bring spin–orbit coupling, except beside some lanthanides. Zero-point motion, narrowing wide gaps by up to 1 eV, is omitted. Allowing for both, over 39 solids (Riemelmoser et al., 2026, Nat. Commun. 17, 8323) its mean error was 0.1 eV for gaps under 4.5 eV and 0.4 above. HSE06 rivals it only below 2 eV. The DFT code gives the permittivity and the levels, and our own scripts find the band edges among them.", "caveats": ["This hybrid has no fitted number, but its authors chose r²SCAN as its base by agreement with measured band gaps, and this crystal may have been among those compared."]}, "values": {"band_gap_by_DD-r²SCANH_in_eV": 1.53, "excess_of_the_least_direct_gap_over_the_band_gap_by_DD-r²SCANH_in_eV": 0, "electronic_permittivity_by_r²SCAN": 7.7}, "structure": {"cell": {"a": 5.877, "c": 11.575}, "sites": [["Hg", "2a", 0, 0, 0], ["In", "2b", 0, 0, 0.5], ["In", "2c", 0, 0.5, 0.25], ["Se", "8g", 0.2217, 0.2674, 0.639]], "relaxed_in": "r²SCAN+rVV10", "starting_structure": "a measured one from the Crystallography Open Database"}, "notes_on_the_results": {"notes": ["The DFT code calculated the crystal as relaxed in r²SCAN+rVV10, with no atom moved, in the dielectric-dependent hybrid DD-r²SCANH, which here is r²SCAN with 13.0% exact exchange at every range.", "That share is the inverse of the electronic permittivity, which by perturbation theory in r²SCAN is 7.70, the mean of the principal values 7.57, 7.77 and 7.77.", "Band gap in DD-r²SCANH, with spin–orbit coupling: 1.53 eV, direct, at Γ. Without the coupling the band gap is 1.67 eV."]}, "run_times": {"this_calculation": ["r²SCAN DFPT permittivity and Born charges with their ground state (7 atoms, 128 k-points, 432-point k-mesh for the density and further k-points of its own for the field's response): 1.8 min on 16 vCPUs (AMD EPYC).", "r²SCAN-based global hybrid single point (7 atoms, 75 k-points): 55 s on 16 vCPUs (Intel Xeon).", "r²SCAN-based global hybrid single point with band energies (7 atoms, 75 k-points, bands at 1 k-point): 32 s on 16 vCPUs (AMD EPYC).", "r²SCAN+SOC single point with band energies (7 atoms, 75 k-points, with a search for the band edges over many further k-points): 12 s on 16 vCPUs (AMD EPYC).", "r²SCAN-based global hybrid+SOC single point (7 atoms, 75 k-points): 3.3 min on 16 vCPUs (AMD EPYC).", "Together these used 1.8 vCPU-hours."]}}